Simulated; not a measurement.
{"formula": "Ba2ScCl7", "space_group": "P2_1/c", "property": "Bader charges", "method": {"name": "r²SCAN+rVV10, with Bader's analysis of the density", "program": "our DFT code", "known_error": "In our tests on over 100 crystals, our DFT code's and VASP's mean charges of an element differed by 0.01 e in the median, and by about 0.3 e at most, in perchlorates, where our DFT code's match a calculation with all the electrons."}, "notes": ["Sites are numbered by element in the order of the structure's list, and are given only where an element's atoms differ by 0.05 e or more.", "A Bader charge is not an oxidation state: in a salt it's usually smaller, and in an alloy it also counts how the atoms share the space.", "Our own script averages the atoms' charges, and gives any maximum of the density on a bond between two like atoms of a non-metal or metalloid to those atoms.", "The remaining notes are on the crystal's structure and ground state.", "The gap of a halide in r²SCAN+rVV10 is typically 25 to 35% too narrow, by our tests."], "values": {"mean_charges_e": {"Ba": 1.64, "Sc": 2.01, "Cl": -0.76}, "charges_of_unlike_sites_e": {"Cl1": -0.73, "Cl2": -0.77, "Cl3": -0.79, "Cl4": -0.75, "Cl5": -0.73, "Cl6": -0.76, "Cl7": -0.76}, "mean_basin_volumes_Å3": {"Ba": 26.7, "Sc": 9.5, "Cl": 30.3}}, "structure": {"cell": {"a": 6.865, "b": 13.419, "c": 11.985, "beta": 95.67}, "sites": [["Ba", "4e", 0.2381, 0.1621, 0.0093], ["Ba", "4e", 0.2394, 0.5748, 0.1319], ["Sc", "4e", 0.2971, 0.6313, 0.7041], ["Cl", "4e", 0.0291, 0.7438, 0.7357], ["Cl", "4e", 0.0397, 0.5002, 0.6545], ["Cl", "4e", 0.1275, 0.1237, 0.5224], ["Cl", "4e", 0.2721, 0.6949, 0.5077], ["Cl", "4e", 0.3753, 0.563, 0.8901], ["Cl", "4e", 0.4574, 0.0098, 0.8585], ["Cl", "4e", 0.4527, 0.2335, 0.2586]], "relaxed_in": "r²SCAN+rVV10", "starting_structure": "a calculated one from the Materials Project"}, "ground_state": {"method": "r²SCAN+rVV10", "program": "our DFT code", "energy_above_hull_meV_per_atom": 8, "magnetic_order": "none"}, "run_times": {"this_property": ["Our DFT code, r²SCAN+rVV10 single point with Bader charges (40 atoms, 54 k-points): 31 s on 16 vCPUs (AMD EPYC)."]}}